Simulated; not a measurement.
{"formula": "TiO2", "space_group": "P4_2/mnm", "property": "point defect", "of": {"defect": "interstitial C"}, "method": {"name": "HSE06 supercell at one k-point, with the atoms relaxed from where r²SCAN left them after a search in PBEsol, and corrected for its size, with r²SCAN's changes of energy in a larger supercell of 192 atoms", "program": "VASP 6.6.1, with our DFT code for the band gap and the permittivities, and pydefect 0.10.1 for the correction", "known_error": "This sort of defect wasn't checked systematically, but donors' levels deeper than 0.1 eV were 0.3 eV from measured ones on average, and anion vacancies' 0.5 eV; those tests had no larger supercell and no relaxation in the hybrid. This method failed a later check on impurities of many sorts, though it would have passed without the cases in Ge. It missed 11 of 52 measured levels, and we allowed at most a fifth. With each missed one put at a band edge, it was off by 17% of the gap on average, and a guess of mid-gap by 24%. That leaves out 54 more, which it hadn't settled or hadn't been run for. Of the 33 in hosts other than Ge it missed 2, and was off by 9%, against that guess's 24%."}, "notes": ["Charges from +4 to 0 were calculated, in a supercell of 78 atoms whose images lie 9.7 Å apart. There, at one mean-value k-point, away from Γ, VASP relaxed 22 defect structures with PBEsol, and then, with r²SCAN, the best at each charge that the defect held. A relaxation stops, often at its first step in the second functional, once it is predicted to gain under 4 meV more in the first or 8 meV in the second, and that gain is counted. One that runs out of steps may have up to 50 meV left. The size correction (after Kumagai and Oba) uses a static permittivity of over 200.", "Each charge's spin was chosen at a k-point that splits degenerate levels, and in PBEsol unless another came close there, so a higher one may be the true one. Only its likeliest places were calculated, so a lower one may have been missed. Only the nearest neighbours are listed, so longer bonds may be left out.", "In such a compound of Ti, HSE06's gap may be too wide as well as too narrow, and the levels' depths err with it.", "The remaining notes are on the crystal's structure and ground state.", "A real form can lie above another if it is made at high pressure or temperature. DFT can also misrank two forms, as r²SCAN puts rutile above anatase, and hcp Co above bcc.", "The gap in r²SCAN is typically 20 to 30% too narrow, by our tests."], "caution": "Some of these results are doubtful; see the notes after them.", "structure": {"cell": {"a": 4.597, "c": 2.954}, "sites": [["Ti", "2a", 0, 0, 0], ["O", "4f", 0.3046, 0.3046, 0]], "relaxed_in": "r²SCAN", "starting_structure": "a measured one from the Crystallography Open Database"}, "values": {"host_band_gap_eV": 3.4, "stable_charges": null, "transition_levels": [{"charges": "+4/+3", "above_valence_band_eV": 2.96, "below_conduction_band_eV": 0.45}, {"charges": "+3/+2", "above_valence_band_eV": null, "below_conduction_band_eV": null}, {"charges": "+2/+1", "above_valence_band_eV": null, "below_conduction_band_eV": null}, {"charges": "+1/0", "above_valence_band_eV": null, "below_conduction_band_eV": null}], "capture_of_a_carrier": {"charge_before": 3, "captures": "hole", "zero_phonon_line_eV": 2.96, "relaxation_energy_eV": 1.02, "mean_phonon_energy_meV": 86, "huang_rhys_factor": 11.9, "classical_barrier_to_nonradiative_capture_eV": 0.92, "emission_peak_if_radiative_eV": 1.93, "emission_width_at_300_K_eV": 0.72}}, "ground_state": {"method": "r²SCAN", "program": "our DFT code", "energy_above_hull_meV_per_atom": 14, "magnetic_order": "none"}, "notes_on_the_results": {"notes": ["VASP then relaxed the perfect cell and four of the defect's structures in HSE06, on the same lattice. The perfect cell's atoms moved by up to 0.01 Å, which gained 0.03 eV, and the defect's structures were given the same moves beforehand. The valence-band top is the perfect cell's highest level, moved by r²SCAN's step from its k-point to the true top. The gap of 3.40 eV is HSE06's by our DFT code on r²SCAN's structure, plus the 0.02 eV by which relaxing widened it at the cell's k-point.", "With r²SCAN, VASP also relaxed the states that are stable or nearly so in a larger supercell, of 192 atoms whose images lie 13.0 Å apart, and corrected them likewise. That changed their energies by +0.47 eV at +4, +0.33 eV at +3, −0.12 eV at +2 and +0.03 eV at 0. HSE06 wasn't run in that cell, and its energies at those charges are given the same changes. A still larger cell might move a level by up to as much again, either way.", "As the Fermi level rises through the gap, the defect's charge seems to go from +4 to +3, then +2, then +1, then 0. (+4/+3) lies 2.96 eV above the valence-band top and 0.45 eV below the conduction-band bottom. (+3/+2) isn't settled: at a charge of +2, a further electron may well be held like the one before it, but this method can't show by how much. (+2/+1) isn't settled: at a charge of +2, a further electron may well be held like the one before it, but this method can't show by how much. (+1/0) isn't settled: at a charge of +1, a further electron may well be held like the one before it, but this method can't show by how much. It isn't known whether the defect can turn negative.", "Counting from the valence-band top, the study from r²SCAN's energies, in HSE06's gap of 3.38 eV on r²SCAN's structure, has (+4/+3) at 3.09 eV; (+3/0) unsettled at 3.25 eV. That study's energy at a charge of +3 isn't plain r²SCAN's, whose self-interaction tends to spread a carrier. The trapped electron's energy is taken from its orbital, as calculated in the same structure without that carrier. Not all of that study's levels are settled.", "At a charge of +3, with one unpaired electron and 87% of the atoms' spin on one Ti, it has 3 O at 1.29 Å, and one Ti atom has moved 1.9 Å away from it. At a charge of +4, it has 3 O at 1.29 Å, and one Ti atom has moved 1.9 Å away from it.", "At a charge of 0 it can rearrange, but the best such structure that was found misses being stable by 0.61 eV where it comes nearest: it has 2 O at 1.39 Å.", "The defect's own relaxation in HSE06 gained 0.07 eV at +4, 0.09 eV at +3, 0.07 eV at +2 and 0.10 eV at 0.", "At a charge of +3 the defect can capture a hole from the valence-band top, which frees 2.96 eV. The atoms then move, by 1.6 amu^½ Å in mass-weighted distance, and give 1.02 eV to phonons, so the emission peaks at 1.93 eV. Of that relaxation, 0.38 eV is the correction for the cell's size, mostly for the ions' polarisation beyond it. The motion and its forces are only those within the cell. By the forces that set off that motion, the phonons' mean energy is 86 meV, and so the Huang–Rhys factor is 12. That makes the band 0.70 eV wide at half its height in the cold, and 0.72 eV at 300 K. The two states' parabolas cross 0.92 eV up, which is the classical barrier to capture without light. Any error in HSE06's gap passes into these energies. Stiff modes rule the phonons' mean energy, so the Huang–Rhys factor is a lower bound. In our one test, HSE06 put the emission of C in GaN 0.6 eV too low.", "These further numbers aren't settled. By HSE06's own states, at +4, +3, +2 and 0, (+3/+2) lies 0.67 eV inside the conduction band.", "This defect has no settled list of stable charges in r²SCAN or HSE06, so the functionals aren't compared on those, or on whether it has donor or acceptor levels. The one level that can be compared is (+4/+3): r²SCAN and HSE06 put it 91% and 87% of the way up their gaps, and differ by 4% of the gap. Levels that aren't settled in r²SCAN or HSE06 are left out of this comparison, and the functionals may differ more on those. These results aren't independent: the hybrid starts from r²SCAN's structures and spins and tries no other charge, and r²SCAN takes HSE06's band edges. The defect wasn't calculated in DD-RSH-CAM.", "The remaining notes are on the crystal's structure and ground state.", "The crystal lies 14 meV per atom above another structure of this formula, a measured one (COD 7206075) in space group I4_1/amd."]}, "run_times": {"this_property": ["Our DFT code, r²SCAN single point (6 atoms, 144 k-points): 5 s on 4 vCPUs (AMD EPYC).", "Our DFT code, HSE06 single point with band energies (6 atoms, 200 k-points, bands at 3 k-points): 17 s on 16 vCPUs (AMD EPYC).", "Our DFT code, r²SCAN single point with band energies (6 atoms, 490 k-points, bands at 4 k-points): 9 s on 4 vCPUs (Intel Xeon).", "Our DFT code, r²SCAN DFPT Γ-point phonons, permittivity and Born charges with their ground state (6 atoms, 216 k-points, further k-points of its own for the field's response): 23 s on 4 vCPUs (AMD EPYC).", "Our DFT code, r²SCAN DFPT Γ-point phonons with their ground state (6 atoms, 882 k-points): 14 s on 16 vCPUs (AMD EPYC).", "pydefect, finite-size charge corrections, 34 runs: 2 to 5 s each on 4 vCPUs (AMD EPYC), summing to 82 s.", "Its runs, timed or not, include those on the perfect crystal, and the semilocal search for the defect's structures."]}}